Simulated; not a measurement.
{"formula": "HgBeSe2", "space_group": "I-42d", "property": "point defect", "of": {"defect": "Eu on Hg's site"}, "method": {"name": "r²SCAN supercell at one k-point, searched from several starting structures in PBEsol, corrected for its size, and set against HSE06's band edges", "program": "VASP 6.6.1, with our DFT code for the band edges and the permittivity, and pydefect 0.10.1 for the correction", "known_error": "Levels of a 4f shell weren't checked against measurement, but in r²SCAN Eu's lay 1.1 and 2.9 eV nearer the valence band, in two crystals, than an empirical model of spectra puts them; formation energies were 0.5 eV off for Schottky and Frenkel pairs, nearly all in halides, and a like calculation of neutral oxygen vacancies was 0.8 eV off."}, "notes": ["Charges from +3 to −3 were calculated, in a supercell of 48 atoms whose images lie 10.6 Å apart. There, at one mean-value k-point, away from Γ, VASP relaxed 27 defect structures with PBEsol, and then, with r²SCAN, the best at each charge that the defect held. A relaxation stops, often at its first step in the second functional, once it is predicted to gain under 4 meV more in the first or 8 meV in the second, and that gain is counted. One that runs out of steps may have up to 50 meV left. The size correction (after Kumagai and Oba) uses a static permittivity of 14.3 to 17.9 by axis.", "Where Eu has a partly filled d or f shell, its levels are less sure, since r²SCAN misplaces such a shell. Spin–orbit coupling is left out, though it is strong in the f shell of Eu.", "The remaining notes are on the crystal's structure and ground state.", "The gap in r²SCAN is typically 20 to 30% too narrow, by our tests."], "caution": "Some of these results are doubtful; see the notes after them.", "values": {"host_band_gap_eV": 1.86, "stable_charges": [1, 0], "transition_levels": [{"charges": "+1/0", "above_valence_band_eV": 0.54, "below_conduction_band_eV": 1.32}], "formation_energy_with_fermi_level_at_valence_band_top_eV": {"+1": 0.62, "0": 1.15, "-1": 3.73}, "formation_energy_with_fermi_level_in_mid_gap_eV": 1.15, "growth_for_these_energies": {"favours_the_defect": "most", "chemical_potentials_from_elements_at_0_K_eV": {"Eu": -4.36, "Hg": -0.22}, "in_equilibrium_with": ["the phases into which the crystal would decompose, in its place", "solid HgSe from the Materials Project", "solid EuSe from the Materials Project"]}, "unpaired_electrons": {"+1": 6, "0": 7}, "capture_of_a_carrier": {"charge_before": 1, "captures": "electron", "zero_phonon_line_eV": 1.32, "relaxation_energy_eV": 0.25, "mean_phonon_energy_meV": 21, "huang_rhys_factor": null, "classical_barrier_to_nonradiative_capture_eV": 1.17, "emission_peak_if_radiative_eV": 1.08, "emission_width_at_300_K_eV": 0.27}}, "structure": {"cell": {"a": 5.743, "c": 10.849}, "sites": [["Hg", "4a", 0, 0, 0], ["Be", "4b", 0, 0, 0.5], ["Se", "8d", 0.3128, 0.25, 0.125]], "relaxed_in": "r²SCAN", "starting_structure": "a calculated one from the Alexandria database"}, "ground_state": {"method": "r²SCAN", "program": "our DFT code", "energy_above_hull_meV_per_atom": 30, "magnetic_order": "none"}, "notes_on_the_results": {"notes": ["Aligned by the mean electrostatic potential, HSE06's valence-band top lies 0.29 eV below r²SCAN's, and its conduction-band bottom 0.18 eV above r²SCAN's, whose gap is 1.38 eV with the supercell's settings. These values leave out spin–orbit coupling, which narrows the ground state's gap by 0.08 eV. Unless it is said below, a deep level stays put while those edges move, so its depth changes by that edge's shift.", "At a charge of +1, with six unpaired electrons and 93% of the atoms' spin on one Eu, it has 4 Se at 2.77 to 2.94 Å, where Hg had 4 Se at 2.67 Å, and lies 0.6 Å off the site. At a charge of 0, with seven unpaired electrons and 98% of the atoms' spin on one Eu, it has 4 Se at 2.85 to 2.89 Å, where Hg had 4 Se at 2.67 Å.", "These energies put the crystal 30 meV per atom above its competing phases of other formulas, which is within the functional's error, so it is taken as level with them, which narrows the chemical potentials' range or fixes them.", "At a charge of +1 the defect can capture an electron from the conduction-band bottom, which frees 1.32 eV. The atoms then move, by 8.8 amu^½ Å in mass-weighted distance, and give 0.25 eV to phonons, so the emission peaks at 1.08 eV. Of that relaxation, 0.10 eV is the correction for the cell's size, mostly for the ions' polarisation beyond it. The motion and its forces are only those within the cell. By the forces that set off that motion, the phonons' mean energy is 21 meV, and so the Huang–Rhys factor is 12. That makes the band 0.17 eV wide at half its height in the cold, and 0.27 eV at 300 K. The two states' parabolas cross 1.2 eV up, which is the classical barrier to capture without light. Any error in HSE06's gap passes into these energies. Stiff modes rule the phonons' mean energy, and far softer ones the atoms' motion, so that Huang–Rhys factor can't be trusted. This isn't the light of a transition within Eu's own d or f shells, which wasn't calculated. In our tests in GaN, this method's emission peaks were 0.15 to 0.9 eV too low.", "With the Fermi level at the valence-band top, the formation energy is 6.47 eV at a charge of −2. By these runs that charge is never stable, and in a larger cell the defect may not keep it.", "At a charge of −1, where it isn't stable, the last carriers may be the band's own, which only so small a cell holds near the defect. Each charge's spin was set by Hund's rule. Only the nearest neighbours are listed, so longer bonds may be left out."]}, "run_times": {"this_property": ["Our DFT code, r²SCAN single point (8 atoms, 75 k-points): 6 s on 4 vCPUs (AMD EPYC).", "Our DFT code, HSE06 single point with band energies (8 atoms, 75 k-points, bands at 1 k-point): 32 s on 16 vCPUs (AMD EPYC).", "Our DFT code, r²SCAN single point with band energies (8 atoms, 5×5×5 k-mesh, bands at 4 k-points): 8 s on 4 vCPUs (AMD EPYC).", "Our DFT code, r²SCAN DFPT Γ-point phonons, permittivity and Born charges with their ground state (8 atoms, 147 k-points, further k-points of its own for the field's response): 46 s on 16 vCPUs (AMD EPYC).", "pydefect, finite-size charge corrections, 28 runs: 2 to 4 s each on 4 vCPUs, summing to 71 s.", "Its runs, timed or not, include those on the perfect crystal, and any on an element, but not those behind its hull of competing phases."]}}